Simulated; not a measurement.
{"material": "In₀.₀₆₂₅Ga₀.₉₃₇₅N/Al₀.₅₆₂₅Ga₀.₄₃₇₅N on ZnO(0001)", "family": "junctions of wurtzite nitrides and oxides", "design": {"substrate": "ZnO", "face": "0001", "first": "In0.0625Ga0.9375N", "second": "Al0.5625Ga0.4375N"}, "junction": "In₀.₀₆₂₅Ga₀.₉₃₇₅N/Al₀.₅₆₂₅Ga₀.₄₃₇₅N on ZnO(0001)", "substrate": "ZnO", "face": "0001", "method": "VASP. Each layer is strained to the substrate's lattice and relaxed in r²SCAN+rVV10. Its band edges are HSE06's, plus the shift that spin–orbit coupling gives the valence edge in r²SCAN. A superlattice of the two, relaxed in r²SCAN, lines them up. An alloy's conduction edge is the centre of its lowest unfolded valley.", "check_against_measurements": {"summary": "Against ten measured wurtzite junctions, all with GaN or ZnO as one side, changes in the barrier for holes were worse than predicting none. That comes from ScAlN on GaN, which missed a second-hand value (Jin et al., 2020, as quoted by Lonergan et al., 2026) by 0.79 eV. Our DFT code gives the same barrier within 0.01, and the cause is unchecked. Scandium was left out of these rules after that was seen. The other nine missed by 0.07 on average, where their measured barriers average only 0.11 and none is over 0.25, so they miss the bar too. Of four barriers for electrons, two came out at about half the measured value, and one at over twice it. Larger barriers are unchecked, and the gaps weren't scored.", "properties": {"barrier for electrons": {"bar": "missed, with only four measured junctions against the six needed, which were 0.18 eV off on barriers that average 0.33", "least_change_taken_as_resolved": "0.35 eV"}, "barrier for holes": {"bar": "missed, with an error in a change of 0.25 eV, or 0.09 without one junction with scandium, where predicting no change has 0.17 and the bar is half of that", "least_change_taken_as_resolved": "0.35 eV"}}, "failed": {"barrier for holes, counting one junction with scandium, which was then left out of the family": "an error in a change of 0.25 eV, against a bar of 0.09 and 0.17 for predicting no change"}}, "limits": "The atoms are at rest and the interfaces abrupt. Each layer is taken as coherent and uniform, whether or not it could be grown so. This method's gaps are mostly too small, by up to about 0.3 eV in cubic III–V compounds, 0.5 in cubic II–VI ones and 0.9 in ZnO, so it can close a narrow gap that is really open. On this polar face the layers' polarisation gives them fields. The barriers are the steps at the interfaces, without those. An alloy's small cell can split its top valence bands without any strain, which lifts its valence edge. The small cell also mixes the valleys, so the conduction edge can lie 0.3 eV above the cell's lowest level, and is then uncertain by about 0.1. The line-up is the mean over two cuts of the alloy's cell, of which the first is shown.", "definition": "A barrier is the step in energy that a carrier meets in passing from the first layer into the second, as the mean of the superlattice's two interfaces. For electrons it is the second layer's conduction edge less the first's, and for holes the first layer's valence edge less the second's.", "barriers_eV": {"HSE06": {"electrons": 0.789, "holes": 0.27}, "HSE06 with spin–orbit coupling": {"electrons": 0.789, "holes": 0.264}}, "alignment_as_calculated": "of type I, with both carriers in the first layer, though its smaller barrier is near enough to zero for the method's error to change the type", "fields_along_0001_in_the_superlattices_layers_MV_per_cm": [-3.2, 3.2], "first_layer": {"material": "In0.0625Ga0.9375N", "cell": "one special quasirandom structure of 32 atoms", "unstrained_a_by_Vegards_law_A": 3.204, "mean_strain_in_plane_percent": 0.75, "strain_along_growth_axis_percent": -0.33, "mean_tensile_stress_in_plane_GPa": 3.1, "mean_bond_lengths_A": {"Ga–N": 1.959, "In–N": 2.103}, "band_gap_eV": {"HSE06": 2.893, "HSE06 with spin–orbit coupling": 2.9}, "HSE06_valleys_above_conduction_edge_eV": {"Γ": [0.0], "U": [2.37, 2.37, 2.37], "M": [3.24, 3.24, 3.24], "K": [3.45]}, "r2SCAN_splitting_of_top_two_valence_bands_by_strain_and_the_cells_low_symmetry_eV": 0.004, "structure_before_relaxing": {"cell_A": [[6.456, 0.0, 0.0], [-3.228, 5.591, 0.0], [0.0, 0.0, 10.381]], "symbols": ["In", "N", "Ga", "N", "Ga", "N", "Ga", "N", "Ga", "N", "Ga", "N", "Ga", "N", "Ga", "N", "Ga", "N", "Ga", "N", "Ga", "N", "Ga", "N", "Ga", "N", "Ga", "N", "Ga", "N", "Ga", "N"], "positions_A": [[0.0, 1.864, 1.298], [0.0, 1.864, 3.244], [1.614, 0.932, 3.893], [1.614, 0.932, 0.649], [0.0, 1.864, 6.488], [0.0, 1.864, 8.435], [1.614, 0.932, 9.084], [1.614, 0.932, 5.84], [-1.614, 4.659, 1.298], [-1.614, 4.659, 3.244], [0.0, 3.727, 3.893], [0.0, 3.727, 0.649], [-1.614, 4.659, 6.488], [-1.614, 4.659, 8.435], [0.0, 3.727, 9.084], [0.0, 3.727, 5.84], [3.228, 1.864, 1.298], [3.228, 1.864, 3.244], [4.842, 0.932, 3.893], [4.842, 0.932, 0.649], [3.228, 1.864, 6.488], [3.228, 1.864, 8.435], [4.842, 0.932, 9.084], [4.842, 0.932, 5.84], [1.614, 4.659, 1.298], [1.614, 4.659, 3.244], [3.228, 3.727, 3.893], [3.228, 3.727, 0.649], [1.614, 4.659, 6.488], [1.614, 4.659, 8.435], [3.228, 3.727, 9.084], [3.228, 3.727, 5.84]]}, "structure_after_relaxing": {"cell_A": [[6.456, 0.0, 0.0], [-3.228, 5.591, 0.0], [0.0, 0.0, 10.393]], "symbols": ["In", "N", "Ga", "N", "Ga", "N", "Ga", "N", "Ga", "N", "Ga", "N", "Ga", "N", "Ga", "N", "Ga", "N", "Ga", "N", "Ga", "N", "Ga", "N", "Ga", "N", "Ga", "N", "Ga", "N", "Ga", "N"], "positions_A": [[-0.0, 1.864, 1.296], [0.0, 1.864, 3.42], [1.628, 0.923, 3.928], [1.711, 0.876, 0.598], [0.0, 1.864, 6.487], [0.0, 1.864, 8.46], [1.631, 0.922, 9.051], [1.622, 0.927, 5.881], [-1.604, 4.665, 1.282], [-1.61, 4.661, 3.256], [-0.0, 3.744, 3.928], [0.0, 3.84, 0.598], [-1.621, 4.655, 6.488], [-1.625, 4.653, 8.437], [-0.0, 3.747, 9.051], [-0.0, 3.736, 5.881], [3.228, 1.852, 1.282], [3.228, 1.859, 3.256], [4.828, 0.923, 3.928], [4.745, 0.876, 0.598], [3.228, 1.872, 6.488], [3.228, 1.876, 8.437], [4.825, 0.922, 9.051], [4.834, 0.927, 5.881], [1.604, 4.665, 1.282], [1.61, 4.661, 3.256], [3.228, 3.727, 3.879], [3.228, 3.727, 0.666], [1.621, 4.655, 6.488], [1.625, 4.653, 8.437], [3.228, 3.727, 9.088], [3.228, 3.727, 5.84]]}}, "second_layer": {"material": "Al0.5625Ga0.4375N", "cell": "one special quasirandom structure of 32 atoms", "unstrained_a_by_Vegards_law_A": 3.137, "mean_strain_in_plane_percent": 2.9, "strain_along_growth_axis_percent": -1.37, "mean_tensile_stress_in_plane_GPa": 12.6, "mean_bond_lengths_A": {"Al–N": 1.921, "Ga–N": 1.972}, "band_gap_eV": {"HSE06": 3.952, "HSE06 with spin–orbit coupling": 3.953}, "HSE06_valleys_above_conduction_edge_eV": {"Γ": [0.0], "U": [1.7, 1.71, 1.71], "M": [2.12, 2.14, 2.15], "K": [2.42]}, "r2SCAN_splitting_of_top_two_valence_bands_by_strain_and_the_cells_low_symmetry_eV": 0.291, "structure_before_relaxing": {"cell_A": [[6.456, 0.0, 0.0], [-3.228, 5.591, 0.0], [0.0, 0.0, 9.952]], "symbols": ["Al", "N", "Al", "N", "Ga", "N", "Al", "N", "Ga", "N", "Al", "N", "Al", "N", "Ga", "N", "Al", "N", "Ga", "N", "Al", "N", "Ga", "N", "Ga", "N", "Al", "N", "Al", "N", "Ga", "N"], "positions_A": [[0.0, 1.864, 1.244], [0.0, 1.864, 3.11], [1.614, 0.932, 3.732], [1.614, 0.932, 0.622], [0.0, 1.864, 6.22], [0.0, 1.864, 8.086], [1.614, 0.932, 8.708], [1.614, 0.932, 5.598], [-1.614, 4.659, 1.244], [-1.614, 4.659, 3.11], [0.0, 3.727, 3.732], [0.0, 3.727, 0.622], [-1.614, 4.659, 6.22], [-1.614, 4.659, 8.086], [0.0, 3.727, 8.708], [0.0, 3.727, 5.598], [3.228, 1.864, 1.244], [3.228, 1.864, 3.11], [4.842, 0.932, 3.732], [4.842, 0.932, 0.622], [3.228, 1.864, 6.22], [3.228, 1.864, 8.086], [4.842, 0.932, 8.708], [4.842, 0.932, 5.598], [1.614, 4.659, 1.244], [1.614, 4.659, 3.11], [3.228, 3.727, 3.732], [3.228, 3.727, 0.622], [1.614, 4.659, 6.22], [1.614, 4.659, 8.086], [3.228, 3.727, 8.708], [3.228, 3.727, 5.598]]}, "structure_after_relaxing": {"cell_A": [[6.456, 0.0, 0.0], [-3.228, 5.591, 0.0], [0.0, 0.0, 9.985]], "symbols": ["Al", "N", "Al", "N", "Ga", "N", "Al", "N", "Ga", "N", "Al", "N", "Al", "N", "Ga", "N", "Al", "N", "Ga", "N", "Al", "N", "Ga", "N", "Ga", "N", "Al", "N", "Al", "N", "Ga", "N"], "positions_A": [[0.008, 1.86, 1.229], [0.039, 1.884, 3.138], [1.617, 0.936, 3.718], [1.617, 0.969, 0.638], [0.008, 1.863, 6.205], [0.037, 1.842, 8.158], [1.619, 0.93, 8.71], [1.651, 0.915, 5.613], [-1.616, 4.664, 1.243], [-1.616, 4.659, 3.211], [-0.002, 3.723, 3.728], [-0.003, 3.691, 0.673], [-1.614, 4.664, 6.186], [-1.615, 4.705, 8.095], [-0.003, 3.733, 8.7], [-0.002, 3.763, 5.627], [3.22, 1.862, 1.232], [3.188, 1.887, 3.134], [4.84, 0.94, 3.716], [4.84, 0.971, 0.697], [3.22, 1.864, 6.201], [3.188, 1.842, 8.101], [4.835, 0.932, 8.707], [4.807, 0.918, 5.672], [1.616, 4.655, 1.243], [1.617, 4.616, 3.201], [3.23, 3.72, 3.736], [3.231, 3.688, 0.664], [1.615, 4.654, 6.185], [1.614, 4.66, 8.084], [3.23, 3.726, 8.69], [3.231, 3.722, 5.644]]}}, "superlattice_before_relaxing": {"cell_A": [[6.456, 0.0, 0.0], [-3.228, 5.591, 0.0], [0.0, 0.0, 30.568]], "symbols": ["In", "N", "Ga", "N", "Ga", "N", "Ga", "N", "Ga", "N", "Ga", "N", "Ga", "N", "Ga", "N", "Ga", "N", "Ga", "N", "Ga", "N", "Ga", "N", "Ga", "N", "Ga", "N", "Ga", "N", "Ga", "N", "In", "N", "Ga", "N", "Ga", "N", "Ga", "N", "Ga", "N", "Ga", "N", "Ga", "N", "Ga", "N", "Al", "N", "Al", "N", "Ga", "N", "Al", "N", "Ga", "N", "Al", "N", "Al", "N", "Ga", "N", "Al", "N", "Ga", "N", "Al", "N", "Ga", "N", "Ga", "N", "Al", "N", "Al", "N", "Ga", "N", "Al", "N", "Al", "N", "Ga", "N", "Al", "N", "Al", "N", "Ga", "N", "Ga", "N", "Al", "N"], "positions_A": [[0.0, 1.864, 1.296], [0.0, 1.864, 3.42], [1.628, 0.923, 3.928], [1.711, 0.876, 0.598], [0.0, 1.864, 6.487], [0.0, 1.864, 8.46], [1.631, 0.922, 9.051], [1.622, 0.927, 5.881], [-1.604, 4.665, 1.282], [-1.61, 4.661, 3.256], [-0.0, 3.744, 3.928], [0.0, 3.84, 0.598], [-1.621, 4.655, 6.488], [-1.625, 4.653, 8.437], [-0.0, 3.747, 9.051], [-0.0, 3.736, 5.881], [3.228, 1.852, 1.282], [3.228, 1.859, 3.256], [4.828, 0.923, 3.928], [4.745, 0.876, 0.598], [3.228, 1.872, 6.488], [3.228, 1.876, 8.437], [4.825, 0.922, 9.051], [4.834, 0.927, 5.881], [1.604, 4.665, 1.282], [1.61, 4.661, 3.256], [3.228, 3.727, 3.879], [3.228, 3.727, 0.666], [1.621, 4.655, 6.488], [1.625, 4.653, 8.437], [3.228, 3.727, 9.088], [3.228, 3.727, 5.84], [0.0, 1.864, 11.69], [0.0, 1.864, 13.813], [1.628, 0.923, 14.321], [1.711, 0.876, 10.991], [-1.604, 4.665, 11.676], [-1.61, 4.661, 13.649], [-0.0, 3.744, 14.321], [0.0, 3.84, 10.991], [3.228, 1.852, 11.676], [3.228, 1.859, 13.649], [4.828, 0.923, 14.321], [4.745, 0.876, 10.991], [1.604, 4.665, 11.676], [1.61, 4.661, 13.649], [3.228, 3.727, 14.272], [3.228, 3.727, 11.059], [0.008, 1.86, 16.819], [0.039, 1.884, 18.728], [1.617, 0.936, 19.308], [1.617, 0.969, 16.227], [0.008, 1.863, 21.794], [0.037, 1.842, 23.748], [1.619, 0.93, 24.3], [1.651, 0.915, 21.203], [-1.616, 4.664, 16.833], [-1.616, 4.659, 18.8], [-0.002, 3.723, 19.318], [-0.003, 3.691, 16.263], [-1.614, 4.664, 21.776], [-1.615, 4.705, 23.685], [-0.003, 3.733, 24.289], [-0.002, 3.763, 21.217], [3.22, 1.862, 16.822], [3.188, 1.887, 18.724], [4.84, 0.94, 19.305], [4.84, 0.971, 16.287], [3.22, 1.864, 21.791], [3.188, 1.842, 23.691], [4.835, 0.932, 24.297], [4.807, 0.918, 21.262], [1.616, 4.655, 16.833], [1.617, 4.616, 18.79], [3.23, 3.72, 19.326], [3.231, 3.688, 16.254], [1.615, 4.654, 21.775], [1.614, 4.66, 23.674], [3.23, 3.726, 24.28], [3.231, 3.722, 21.234], [0.008, 1.86, 26.804], [0.039, 1.884, 28.713], [1.617, 0.936, 29.293], [1.617, 0.969, 26.213], [-1.616, 4.664, 26.818], [-1.616, 4.659, 28.786], [-0.002, 3.723, 29.303], [-0.003, 3.691, 26.248], [3.22, 1.862, 26.807], [3.188, 1.887, 28.709], [4.84, 0.94, 29.291], [4.84, 0.971, 26.273], [1.616, 4.655, 26.818], [1.617, 4.616, 28.776], [3.23, 3.72, 29.311], [3.231, 3.688, 26.239]]}, "superlattice_after_relaxing": {"cell_A": [[6.456, 0.0, 0.0], [-3.228, 5.591, 0.0], [0.0, 0.0, 30.568]], "symbols": ["In", "N", "Ga", "N", "Ga", "N", "Ga", "N", "Ga", "N", "Ga", "N", "Ga", "N", "Ga", "N", "Ga", "N", "Ga", "N", "Ga", "N", "Ga", "N", "Ga", "N", "Ga", "N", "Ga", "N", "Ga", "N", "In", "N", "Ga", "N", "Ga", "N", "Ga", "N", "Ga", "N", "Ga", "N", "Ga", "N", "Ga", "N", "Al", "N", "Al", "N", "Ga", "N", "Al", "N", "Ga", "N", "Al", "N", "Al", "N", "Ga", "N", "Al", "N", "Ga", "N", "Al", "N", "Ga", "N", "Ga", "N", "Al", "N", "Al", "N", "Ga", "N", "Al", "N", "Al", "N", "Ga", "N", "Al", "N", "Al", "N", "Ga", "N", "Ga", "N", "Al", "N"], "positions_A": [[0.008, 1.866, 1.308], [0.0, 1.864, 3.434], [1.627, 0.922, 3.932], [1.713, 0.879, 0.594], [-0.001, 1.864, 6.484], [-0.0, 1.864, 8.465], [1.631, 0.922, 9.045], [1.621, 0.926, 5.89], [-1.604, 4.665, 1.278], [-1.611, 4.662, 3.261], [-0.002, 3.745, 3.93], [-0.001, 3.836, 0.597], [-1.621, 4.655, 6.488], [-1.624, 4.652, 8.442], [0.0, 3.747, 9.048], [-0.001, 3.737, 5.888], [3.221, 1.857, 1.297], [3.224, 1.861, 3.273], [4.826, 0.922, 3.927], [4.745, 0.879, 0.65], [3.228, 1.872, 6.485], [3.228, 1.876, 8.44], [4.825, 0.922, 9.045], [4.834, 0.927, 5.886], [1.604, 4.657, 1.288], [1.61, 4.658, 3.267], [3.228, 3.729, 3.881], [3.229, 3.724, 0.658], [1.621, 4.655, 6.486], [1.624, 4.653, 8.44], [3.228, 3.727, 9.083], [3.228, 3.728, 5.847], [0.0, 1.862, 11.679], [-0.0, 1.86, 13.808], [1.63, 0.925, 14.315], [1.712, 0.875, 10.991], [-1.604, 4.666, 11.669], [-1.611, 4.663, 13.65], [-0.001, 3.742, 14.304], [0.001, 3.84, 10.996], [3.229, 1.851, 11.667], [3.229, 1.858, 13.644], [4.826, 0.927, 14.319], [4.745, 0.875, 10.991], [1.605, 4.666, 11.671], [1.612, 4.664, 13.653], [3.229, 3.724, 14.261], [3.228, 3.727, 11.061], [0.003, 1.865, 16.821], [0.037, 1.887, 18.723], [1.616, 0.938, 19.307], [1.624, 0.966, 16.277], [0.01, 1.863, 21.799], [0.037, 1.841, 23.742], [1.619, 0.931, 24.303], [1.652, 0.915, 21.196], [-1.618, 4.656, 16.843], [-1.618, 4.657, 18.801], [-0.001, 3.723, 19.323], [-0.001, 3.698, 16.257], [-1.612, 4.666, 21.779], [-1.613, 4.707, 23.679], [-0.004, 3.732, 24.293], [-0.001, 3.765, 21.213], [3.226, 1.867, 16.838], [3.192, 1.893, 18.729], [4.842, 0.941, 19.315], [4.833, 0.968, 16.287], [3.22, 1.863, 21.793], [3.188, 1.839, 23.684], [4.835, 0.933, 24.301], [4.808, 0.917, 21.26], [1.619, 4.653, 16.838], [1.619, 4.616, 18.788], [3.231, 3.722, 19.338], [3.23, 3.685, 16.228], [1.614, 4.655, 21.781], [1.612, 4.661, 23.67], [3.231, 3.725, 24.272], [3.231, 3.723, 21.234], [0.008, 1.86, 26.815], [0.039, 1.883, 28.723], [1.632, 0.927, 29.284], [1.615, 0.971, 26.207], [-1.621, 4.662, 26.81], [-1.623, 4.657, 28.765], [-0.001, 3.741, 29.288], [-0.004, 3.688, 26.242], [3.22, 1.865, 26.802], [3.188, 1.893, 28.693], [4.823, 0.927, 29.283], [4.841, 0.973, 26.267], [1.619, 4.653, 26.809], [1.622, 4.612, 28.752], [3.229, 3.721, 29.313], [3.231, 3.685, 26.22]]}, "run_times": ["r²SCAN+rVV10 relaxation of a strained layer in VASP, 2 runs (32 atoms): 856 to 2,663 s each on 16 vCPUs (AMD EPYC).", "r²SCAN and HSE06 levels of a strained layer in VASP, 2 runs (32 atoms): 1,676 to 4,675 s each on 16 vCPUs (AMD EPYC).", "r²SCAN levels of a strained layer, without and with spin–orbit coupling, in VASP, 2 runs (32 atoms): 618 to 977 s each on 16 vCPUs (AMD EPYC, Intel Xeon).", "r²SCAN relaxation of the superlattice in VASP, 2 runs (96 atoms): 1,428 to 2,178 s each on 60 vCPUs (AMD EPYC)."]}